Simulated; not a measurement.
{"series": "Exchange of MeCp in Y(MeCp)3 with a co-reactant, in the gas", "what_changes": "the co-reactant", "about": "These values are gathered from the members' own records, and the series may have further members that aren't given here. A pair of members is compared in the methods that have both. The methods disagree on it if two put it in opposite orders, each by more than any stated margin, and it's otherwise too close to tell if one is within that margin. Signs are counted likewise. A percentage is null where the mean size is within the margin. Agreement between methods doesn't show that they're right.", "quantities": [{"quantity": "the reaction's enthalpy at 298 K, in kJ/mol", "methods_and_checks": ["Single points, in Gaussian bases, on PBE0-D3(BJ) structures, with shared vibrational and spin–orbit terms. CCSD(T) is in a triple-zeta basis, with MP2's correction to quadruple zeta. A member may never have been made. The check that follows covers only the members that are marked as within it. On 30 measured exchange enthalpies (nearly all the mean, per ligand, of replacing all of a centre's halides, methyls or hydrides with HF or water), ωB97M-V is off by a mean of 5 kJ/mol (11%), and passes the marks that were set beforehand."], "members": [{"member": "HF, which leaves F on the centre and gives H–MeCp", "ωB97M-V": -45.1, "PBE0-D3(BJ)": -44.9, "r²SCAN-D4": -56.0, "ωB97M(2)": -41.7, "CCSD(T)": -39.4}, {"member": "NH3, which leaves NH2 on the centre and gives H–MeCp", "ωB97M-V": 83.1, "PBE0-D3(BJ)": 80.8, "r²SCAN-D4": 74.7, "ωB97M(2)": 85.1, "CCSD(T)": 80.2}, {"member": "H2O, which leaves OH on the centre and gives H–MeCp", "ωB97M-V": 17.6, "PBE0-D3(BJ)": 19.1, "r²SCAN-D4": 10.2, "ωB97M(2)": 20.4, "CCSD(T)": 18.8}], "agreement": {"margin": 4.0, "all methods": {"on_each_member's_sign": {"agree": 3, "disagree": 0}, "on_each_pair's_order": {"agree": 3, "disagree": 0}}, "PBE0-D3(BJ) against ωB97M-V": {"on_each_member's_sign": {"agree": 3, "disagree": 0}, "on_each_pair's_order": {"agree": 3, "disagree": 0}, "mean_difference": -0.2, "mean_absolute_difference_as_percent_of_the_mean_size": 2.7, "mean_absolute_difference_in_changes_between_members_as_percent_of_their_mean_size": 3.0}, "r²SCAN-D4 against ωB97M-V": {"on_each_member's_sign": {"agree": 3, "disagree": 0}, "on_each_pair's_order": {"agree": 3, "disagree": 0}, "mean_difference": -8.9, "mean_absolute_difference_as_percent_of_the_mean_size": 18.3, "mean_absolute_difference_in_changes_between_members_as_percent_of_their_mean_size": 2.7}, "ωB97M(2) against ωB97M-V": {"on_each_member's_sign": {"agree": 3, "disagree": 0}, "on_each_pair's_order": {"agree": 3, "disagree": 0}, "mean_difference": 2.73, "mean_absolute_difference_as_percent_of_the_mean_size": 5.6, "mean_absolute_difference_in_changes_between_members_as_percent_of_their_mean_size": 1.1}, "CCSD(T) against ωB97M-V": {"on_each_member's_sign": {"agree": 3, "disagree": 0}, "on_each_pair's_order": {"agree": 3, "disagree": 0}, "mean_difference": 1.33, "mean_absolute_difference_as_percent_of_the_mean_size": 6.7, "mean_absolute_difference_in_changes_between_members_as_percent_of_their_mean_size": 6.7}}}, {"quantity": "the saddle point's enthalpy over the separate reactants at 298 K, in kJ/mol", "methods_and_checks": ["Single points, in Gaussian bases, on PBE0-D3(BJ) structures, with shared vibrational and spin–orbit terms. CCSD(T) is in a triple-zeta basis, with MP2's correction to quadruple zeta. A member may never have been made. The check that follows covers only the members that are marked as within it. A check on 9 measured activation energies (of β-hydride elimination from alkyls of B, Al and Ga, and of the decay of SiH4, Si2H6 and GeH4) missed its marks, as only 5 gave a saddle in PBE0. With ωB97M-V added for such saddles, 9 of the same cases give one, and ωB97M-V is off by a mean of 10 kJ/mol (6.3%), and most on Si2H6, whose saddle lies under its products. Its changes between like molecules are 83% off, and too few are clear for a verdict. Any complex of the two reactants isn't calculated here. Where a Lewis acid meets a base such as NH3 or H2O, the barrier from their complex can be higher by 100 kJ/mol or more."], "members": [{"member": "HF, which leaves F on the centre and gives H–MeCp", "note": "PBE0-D3(BJ) gave no saddle here that could be followed down to both sides, so for this barrier the structures and vibrations of the saddle and the reactants are ωB97M-V's. The saddle lies below the separate reactants, which first bind to each other.", "ωB97M-V": -33.2, "PBE0-D3(BJ)": -37.6, "r²SCAN-D4": -55.2, "ωB97M(2)": -28.3}, {"member": "NH3, which leaves NH2 on the centre and gives H–MeCp", "note": "In enthalpy the saddle lies below the separate products, so parting those takes more than this barrier.", "ωB97M-V": 61.0, "PBE0-D3(BJ)": 48.1, "r²SCAN-D4": 37.2, "ωB97M(2)": 63.3}, {"member": "H2O, which leaves OH on the centre and gives H–MeCp", "note": "In enthalpy the saddle lies below the separate products, so parting those takes more than this barrier.", "ωB97M-V": 10.3, "PBE0-D3(BJ)": 1.3, "r²SCAN-D4": -13.6, "ωB97M(2)": 13.3}], "agreement": {"margin": 4.0, "all methods": {"on_each_member's_sign": {"agree": 2, "disagree": 1}, "on_each_pair's_order": {"agree": 3, "disagree": 0}}, "PBE0-D3(BJ) against ωB97M-V": {"on_each_member's_sign": {"agree": 2, "disagree": 0, "too_close_to_tell": 1}, "on_each_pair's_order": {"agree": 3, "disagree": 0}, "mean_difference": -8.77, "mean_absolute_difference_as_percent_of_the_mean_size": 25.2, "mean_absolute_difference_in_changes_between_members_as_percent_of_their_mean_size": 9.0}, "r²SCAN-D4 against ωB97M-V": {"on_each_member's_sign": {"agree": 2, "disagree": 1}, "on_each_pair's_order": {"agree": 3, "disagree": 0}, "mean_difference": -23.2, "mean_absolute_difference_as_percent_of_the_mean_size": 66.7, "mean_absolute_difference_in_changes_between_members_as_percent_of_their_mean_size": 2.0}, "ωB97M(2) against ωB97M-V": {"on_each_member's_sign": {"agree": 3, "disagree": 0}, "on_each_pair's_order": {"agree": 3, "disagree": 0}, "mean_difference": 3.4, "mean_absolute_difference_as_percent_of_the_mean_size": 9.8, "mean_absolute_difference_in_changes_between_members_as_percent_of_their_mean_size": 2.8}}}]}